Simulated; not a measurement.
{"formula": "Ba2InTiSe5", "space_group": "Cmc2_1", "property": "effective masses", "method": {"name": "r²SCAN+rVV10 without spin–orbit coupling or phonons, as the bare bands' conductivity masses, averaged over each edge's carriers at 300 K", "program": "The DFT code and BoltzTraP2 26.3.1"}, "notes": ["A carrier's mass is the harmonic mean over directions.", "The distance to the next band is the least at one k-point, among the states within 0.1 eV of the edge.", "Spin–orbit coupling on its heavy atoms can change the masses markedly.", "The moments are held in their order, which a real crystal may have lost at 300 K. Another order, even of nearly the same energy, can halve or double a heavy mass.", "Values are capped at 50 mₑ. A heavier mass is only rough, and the interpolation's noise can make it far too light.", "Coordinates of k are in the reciprocal axes of the conventional cell.", "The remaining notes are on the crystal's structure and ground state.", "Without a U, the gap in r²SCAN+rVV10 of a compound with moments on an open d shell can be several times too narrow.", "r²SCAN+rVV10 can choose the wrong magnetic order, or give one to a crystal that really has none."], "caution": "Some of these results are doubtful; see the notes after them.", "values": {"electron_mass_mₑ": 5.8, "electron_masses_by_direction_mₑ": {"along a": 4.8, "along c": 5.3, "along b": 8.0}, "electron_density_of_states_mass_mₑ": 2.2, "effective_density_of_conduction_states_at_300_K_per_cm3": 8.1e+19, "conduction_bottom_at": "Γ", "distance_to_the_next_conduction_band_of_its_spin_eV": 0.07, "hole_mass_mₑ": 5.2, "hole_masses_by_direction_mₑ": {"along a": 1.7, "along c": "over 50", "along b": "over 50"}, "hole_density_of_states_mass_mₑ": 10, "effective_density_of_valence_states_at_300_K_per_cm3": 8.1e+20, "valence_top_at": "near k = (0.28, 0.95, 0.5)", "distance_to_the_next_valence_band_of_its_spin_eV": 0.98}, "structure": {"cell": {"a": 4.195, "b": 18.437, "c": 13.104}, "sites": [["Ba", "4a", 0, 0.1204, 0], ["Ba", "4a", 0, 0.1379, 0.3834], ["In", "4a", 0, 0.4454, 0.2468], ["Ti", "4a", 0, 0.2149, 0.67], ["Se", "4a", 0, 0.0556, 0.6317], ["Se", "4a", 0, 0.2913, 0.0462], ["Se", "4a", 0, 0.3085, 0.3093], ["Se", "4a", 0, 0.3485, 0.6873], ["Se", "4a", 0, 0.4945, 0.9192]], "relaxed_in": "r²SCAN+rVV10", "starting_structure": "a calculated one from the Alexandria database"}, "ground_state": {"method": "r²SCAN+rVV10", "program": "dft", "energy_above_hull_meV_per_atom": 31, "magnetic_order": "antiferromagnetic", "kind_of_order_is_decided_in_this_method": false}, "notes_on_the_results": {"notes": ["Holes, whose edge lies at a point near k = (0.28, 0.95, 0.5): 1.73 mₑ along a, 520 along c and 700 along b, with a harmonic mean of 5.16. Their density-of-states mass, with all bands and valleys, is 10.1 mₑ. At the edge's own wavevector, the next band of its spin lies 1.34 eV lower. Among the states within 0.1 eV of the edge, that vertical distance falls to about 0.98 eV.", "HSE06 puts the valence top at Γ, so the holes' masses may differ from these.", "The gap of these bands, 0.77 eV, is well under HSE06's, 2.00, but HSE06 can overstate the gaps of such compounds, so either may be the nearer.", "The remaining notes are on the crystal's structure and ground state.", "The magnetic order is undecided, since the lowest states are too close to rank with confidence."], "on_the_method": {"known_error": "We have no test on magnets or on bands as narrow as its electrons' and holes', whose masses depend strongly on the functional, and whose real carriers often hop as small polarons."}}, "run_times": {"this_property": ["r²SCAN+rVV10 single point with band energies, 7 runs (18 atoms, 80 k-points, spin-polarised): from 36 s (bands at 1 k-point) to 4.7 min (bands at 320 k-points) on 16 vCPUs (AMD EPYC), summing to 17 min.", "BoltzTraP2, band interpolation and Boltzmann transport (18 atoms, 8 bands, 405 irreducible k-points): 21 s on 4 vCPUs (AMD EPYC).", "Together these used 4.5 vCPU-hours."]}}